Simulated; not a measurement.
{"formula": "Sr4Ta2O9", "space_group": "P6_3/m", "property": "refractive index and optical absorption", "method": {"name": "r²SCAN by independent particles, moved to HSE06's gap, without excitons, local fields, phonons or spin–orbit coupling", "program": "dft", "known_error": "In our tests on 54 crystals with direct gaps over 1.2 eV, it missed the refractive index measured below the gap by 3% on average, while Abbe numbers were about a quarter too high, and absorption near the edge was often only half the measured."}, "notes": ["The onsets share the error of HSE06's gap. In our tests on 35 oxides of early transition metals to which it gave over 4 eV, HSE06's gap was always wider than the measured one, mostly an edge of absorption, by 1.0 eV on average.", "The remaining notes are on the crystal's structure and ground state.", "In a wide-gap oxide of Ti, V, Nb, Ta, Mo or W, the gap in r²SCAN is typically 0 to 15% below the measured edge of absorption, by our tests."], "values": {"refractive_index_at_long_wavelengths": 1.86, "electronic_permittivity": 3.46, "refractive_index_at_589_nm": 1.89, "refractive_index_at_589_nm_by_polarisation": {"across c": 1.92, "along c": 1.83}, "birefringence_at_long_wavelengths": 0.078, "birefringence_at_589_nm": 0.084, "abbe_number": 42, "onset_of_direct_absorption_at_1_per_μm_eV": 6.12, "onset_above_band_gap_eV": 0.22, "onset_of_direct_absorption_at_10_per_μm_eV": 6.53, "direct_absorption_at_589_nm_per_μm": 0, "efficiency_of_an_ideal_solar_cell_0.5_μm_thick_by_direct_absorption_percent": 0.0}, "structure": {"cell": {"a": 5.886, "c": 15.69}, "sites": [["Sr", "2a", 0, 0, 0.25], ["Sr", "2b", 0, 0, 0], ["Sr", "4f", "1/3", "2/3", 0.1374], ["Ta", "4f", "1/3", "2/3", 0.6548], ["O", "6h", 0.4496, 0.04, 0.25], ["O", "12i", 0.0823, 0.3505, 0.6029]], "relaxed_in": "r²SCAN", "starting_structure": "a calculated one from the Materials Project"}, "ground_state": {"method": "r²SCAN", "program": "dft", "energy_above_hull_meV_per_atom": 7, "magnetic_order": "none"}, "notes_on_the_results": {"notes": ["Every transition is moved up by 1.04 eV, which makes the least direct gap 5.99 eV, as in HSE06. The band gap in HSE06 is 5.90 eV, and without phonons nothing is absorbed between the two.", "The transition across r²SCAN's least direct gap, at Γ, is forbidden or nearly so: its Kane energy 2|p|²/m is under 0.01 eV. The first transition at that point whose mean Kane energy is 1 eV or more lies 0.51 eV higher.", "Some polarisation reaches 1 per μm at 6.10 eV, and at 6.36 eV all of them do, a spread of 0.26 eV. By axis, it is first reached at 6.10 eV across c and 6.36 eV along c.", "Up to 13 eV, the mean ε₂, smoothed, has peaks of 5.0 at 7.0 eV, 4.6 at 9.4 eV and 3.5 at 12.3 eV.", "The remaining notes are on the crystal's structure and ground state.", "The crystal's relaxation began in space group P-1 with 30 atoms in the primitive cell, and ended within 0.03 Å of the higher symmetry of space group P6_3/m.", "The crystal lies 7 meV per atom above another structure of this formula, one from Alexandria in space group P2_1/c."]}, "run_times": {"this_property": ["HSE06 single point with band energies (30 atoms, 16 k-points, bands at 5 k-points): 54 s on 16 vCPUs (AMD EPYC).", "r²SCAN single point with independent-particle optics, 2 runs (30 atoms, 40 k-points): 19 s (1 k-point for the optics, 120 empty bands) and 6.6 min (157 empty bands) on 16 vCPUs (AMD EPYC).", "Together these used 2.1 vCPU-hours."]}}